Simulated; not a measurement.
{"step": "Ir(EtCp)(cod)* → Ir(cyclo[CCH2CH2CHCHCH2CH2CH])(EtCp)* + H*", "covered_by": "O*, 12 in the cell, or 7.4 a nm²", "abbreviations": {"EtCp": "ethylcyclopentadienyl, C7H9", "cod": "1,5-cyclooctadiene, C8H12"}, "face": "Ir(111)", "about": "Part of a network of reactions for the thermal atomic layer deposition of Ir on itself. The slab was cut from the crystal at rev-vdW-DF2's lattice (a = 3.859 Å), and is 11.1 Å thick, with its lowest 67% of atoms held. In rev-vdW-DF2's tests of this slab with Cl, CO and an adatom, a finer k-mesh than the energies' moved an energy of adsorption by up to 0.02 eV (1.0%), a wider cell (where the site was the same) by 0.05 eV (2.3%), and more held layers by 0.06 eV (2.9%), where the percentages are of those energies' mean size.", "method": "Plane-wave PAW DFT in our DFT code. rev-vdW-DF2 made the structures and vibrations, from starts that learned potentials proposed, and r²SCAN+rVV10, optB88-vdW and RPBE are single points on those structures. optB88-vdW is close kin to rev-vdW-DF2, so their agreement shows little. RPBE has no dispersion, so it binds large fragments too weakly, to the slab and to each other. A star marks what is adsorbed. Energies are electronic, with no zero-point energy unless they say so. PET-MAD ran with D3 dispersion. The slab is Ir150, with its lowest 100 atoms held, in a cell of 1.61 nm² by 32.5 Å, with a dipole correction. Its k-mesh is 2×2 shifted for structures and 3×3 shifted for energies, which are extrapolated from a Gaussian smearing of 0.2 eV. Each energy had a search for lower electronic states. rev-vdW-DF2's also tested for a magnet, and the other methods have spin only where it found one. In a bond or a structure the slab's atoms are marked (s) and the layer's (l), and z is from the slab's highest atom under the layer alone. Atoms count as bonded within 1.22 times the sum of their covalent radii plus 0.1 Å, and hollows of different stacking aren't told apart. Wavenumbers are with the slab held still, so by the reduced mass the stretch of a bond to one of its atoms is too low, by up to about half where that atom is much the lighter. The layer is held still too, so the stretch of a heavy atom's bond to one of its light atoms can be several times too low. The layer's copies are spectators, and whatever the equation names is added to them. Every structure has that same count, which stay whole on the slab but are arranged anew, and its energy is taken against the layer alone, as its own search arranged it, which needn't be the lowest way. What is added can squeeze the spectators into the rest of a small cell, which can cost more than on a wide face at this coverage. Only a metal atom that is added, bare or in a complex, may bond to spectators, and not if one of its ligands is their like. Any other bond to one counts as another species, and so as another step. Whether such a layer would form, or last at a process's temperature, isn't tested here. Each reactant and product is at its lowest found, in a cell of its own with the whole layer. But Ir(EtCp)(cod)* was sought by landing the free molecule, so a lower form may lie behind a barrier. A path may pass through such a form, and the values still count from the given one.", "the_layer_alone_in_rev-vdW-DF2": {"copies_by_their_bonds": {"O to 3 Ir": 12}}, "search": "The learned potential PET-MAD began 18 scans and 40 guesses with the bonds half made, tried tops in 80 further arrangements of the spectators, and refined the lowest. DFT tried 3 of its lowest paths, and a lower one may exist. Moves between sites, of the spectators too, are taken to be faster than the step.", "known_errors": ["Against 15 barriers of small molecules on Ru, Rh, Ir and NiAl, derived from measurements (three are those of functionals that match molecular beams, one of them RPBE), the mean absolute error was 0.41 eV (46% of the mean size) in rev-vdW-DF2, 0.50 (55%) in r²SCAN+rVV10, 0.35 (39%) in optB88-vdW and 0.16 (18%) in RPBE. On average rev-vdW-DF2 put the 7 from the gas 0.56 eV (77%) too low, the 5 splittings on the surface 0.29 eV (31%) too low and the 3 recombinations 0.28 eV (22%) too high. In rev-vdW-DF2, 29 differences between them of over 0.2 eV (0.87 on average) were 58% off, and 86% had the right sign. So rev-vdW-DF2 missed our pass mark (0.2 eV and 25%, with differences under 50% off and 85% right in sign). RPBE met it. Trends between faces are barely tested. No measured case had a halogen, a precursor or a large ligand, or was on Mo or a silicide.", "In all 26 whole reactions that were checked against tabulated enthalpies (of metal halides, carbonyls and RuO₄), all four methods put the way from the gaseous precursor to the film too far uphill, by a mean 1.6 to 1.9 eV a molecule (47% to 57% of the mean size). Their spread doesn't show this error, and how it's shared among the steps is unknown.", "That check is of clean faces. Among spectators only two values were checked, water's binding among O on Ru and CO's barrier to burning among O on Rh (with 0.44 of a layer, against the measured 0.5), and the mean absolute error was 0.18 eV (20% of the mean size) in rev-vdW-DF2, 0.33 (37%) in r²SCAN+rVV10, 0.18 (21%) in optB88-vdW and 0.27 (30%) in RPBE. These are too few for a pass.", "A lower arrangement may exist. A fragment that is no step's reactant has seldom had such a start.", "Of 161 random states and tops on covered faces, a search twice as long from another seed found one lower by over 0.1 eV for 29 (18%), by 1.12 eV at most, and only a higher one for 25. It found one for 1 of the 2 that had none.", "In 14 random cases with no spin in the narrower cells, VASP's r²SCAN+rVV10 gave the saddles' heights over their two ends within 0.008 eV of this program's on average (1.0% of their mean size), and 0.04 eV at worst."], "outcome": "The top is a saddle that was converged on DFT's forces, with a negative curvature along its mode. DFT relaxations from its two sides gave the structures before and after it. Those could stop at 0.05 eV/Å, so either may be a shelf and no true minimum.", "top_above_the_reactants_eV": {"covered": {"rev-vdW-DF2": 1.13, "r²SCAN+rVV10": 1.07, "optB88-vdW": 1.2, "RPBE": 1.77, "range": "0.70 eV, 54% of their mean size (0.13 eV without RPBE)"}, "clean": {"rev-vdW-DF2": 0.51, "r²SCAN+rVV10": 0.4, "optB88-vdW": 0.58, "RPBE": 1.08}}, "top_above_the_free_molecule_eV": {"covered": {"rev-vdW-DF2": -0.21, "r²SCAN+rVV10": -0.55, "optB88-vdW": -0.43, "RPBE": 2.07, "range": "2.62 eV, 321% of their mean size (0.34 eV without RPBE)", "signs": "differ, but only by RPBE's"}, "clean": {"rev-vdW-DF2": -0.83, "r²SCAN+rVV10": -1.25, "optB88-vdW": -0.88, "RPBE": 1.32}}, "rise_of_the_top_from_the_clean_face_eV": {"rev-vdW-DF2": 0.62, "r²SCAN+rVV10": 0.71, "optB88-vdW": 0.46, "RPBE": 0.74, "range": "0.28 eV, 44% of their mean size (0.25 eV without RPBE)", "signs": "agree"}, "rates": {"about": "By transition-state theory, at kT/h over the highest in free energy of the top and the two sides, with no tunnelling, diffusion or count of equivalent paths. Where two fragments meet, a constant is per site, and is to be multiplied by both coverages. The adsorbate's atoms vibrate harmonically on a rigid slab, with imaginary modes and those under 50 cm⁻¹ raised to that, which understates the entropy of what is loosely bound. They leave out the layer's own vibrations and the entropy of its arrangements. The products apart have no energy here, so no rise to them is counted.", "°C": [200, 300, 400], "forward": {"rev-vdW-DF2_zero_point_change_to_the_top_eV": -0.16, "rev-vdW-DF2_prefactor_over_the_top_at_300_°C_per_s": "4.0e+12", "log10_rate_constant_per_s": {"rev-vdW-DF2": [2.2, 4.1, 5.4], "r²SCAN+rVV10": [2.8, 4.6, 5.9], "optB88-vdW": [1.5, 3.5, 4.9], "RPBE": [-4.7, -1.6, 0.6], "range": [7.5, 6.2, 5.3], "range_without_RPBE": [1.3, 1.1, 1.0]}}, "from_the_gas": {"about": "Of an ideal gas that is trapped at every collision, and then either leaves or takes this step, on 15 sites a nm². It assumes a free way to where the path begins, which may be a ready hole in the layer, so the real chance may be orders of magnitude lower.", "collisions_per_site_and_s_at_10_Pa": [4100.0, 3700.0, 3400.0], "log10_chance_per_collision_if_the_way_in_is_free": {"rev-vdW-DF2": [-1.8, -2.3, -2.5], "r²SCAN+rVV10": [0.0, -0.1, -0.3], "optB88-vdW": [-0.1, -0.5, -1.0], "RPBE": [-26.1, -22.3, -19.6], "range": [26.1, 22.2, 19.3], "range_without_RPBE": [1.8, 2.2, 2.2]}}}, "in_rev-vdW-DF2": {"apart": {"Ir(EtCp)(cod)*": "no bond to the slab"}, "along_the_path": {"before": {"eV_against_the_top_on_the_structures_mesh": -1.06, "parting_C20–H21_Å": 1.13, "bonded": "no bond to the slab"}, "top": {"eV_against_the_top_on_the_structures_mesh": 0.0, "parting_C20–H21_Å": 1.95, "bonded": "C to 1 Ir; H to 1 Ir"}, "after": {"eV_against_the_top_on_the_structures_mesh": -0.03, "parting_C20–H21_Å": 2.33, "bonded": "C to 1 Ir; H to 2 Ir"}}, "at_the_top": {"bonds_to_the_slab_Å": {"C20–Ir(s)": [2.28], "H21–Ir(s)": [1.67]}, "own_bonds_Å": {"C2–C6": 1.53, "Ir1–C9": 2.27, "C6–C9": 1.5, "Ir1–C10": 2.27, "C9–C10": 1.44, "Ir1–C12": 2.33, "C10–C12": 1.43, "Ir1–C14": 2.26, "C12–C14": 1.42, "Ir1–C16": 2.19, "C9–C16": 1.44, "C14–C16": 1.45, "Ir1–C18": 2.17, "Ir1–C20": 2.21, "C18–C20": 1.43, "C20–C22": 1.52, "C22–C25": 1.54, "Ir1–C28": 2.13, "C25–C28": 1.51, "Ir1–C30": 2.13, "C28–C30": 1.43, "C30–C32": 1.51, "C18–C35": 1.53, "C32–C35": 1.53}, "bader_charge_e": 0.46, "bader_charges_e": {"Ir1": 0.55, "C2": 0.03, "C6": 0.07, "C9": -0.06, "C10": -0.11, "C12": -0.06, "C14": -0.08, "C16": -0.12, "C18": -0.09, "C20": -0.22, "C22": 0.05, "C25": 0.05, "C28": -0.09, "C30": -0.08, "C32": 0.06, "C35": 0.05}, "work_function_eV": {"the_layer_alone": 6.26, "with_it": 4.75}, "wavenumbers_cm-1": "509i 29 37 44 60 68 75 85 108 125 135 154 160 194 214 237 252 261 277 285 320 330 361 388 404 405 412 484 508 552 567 575 634 660 681 759 771 790 796 812 824 833 838 860 873 884 890 893 903 963 970 972 993 1003 1005 1031 1037 1043 1049 1053 1076 1143 1160 1185 1191 1197 1208 1217 1237 1247 1280 1284 1295 1305 1313 1335 1350 1356 1358 1371 1379 1393 1408 1415 1434 1437 1439 1445 1453 1463 1670 2896 2907 2938 2945 2955 2957 2960 2966 2983 3002 3003 3004 3015 3015 3021 3063 3104 3123 3141 3161", "to_the_nearest_spectators_Å": ["H24–O(l) 2.23", "H24–O(l) 2.30", "H23–O(l) 2.34"], "structure_Å": "Ir1 0.00 0.00 4.12; C2 3.34 1.69 4.32; H3 4.25 2.23 4.01; H4 2.47 2.23 3.94; H5 3.31 1.69 5.42; C6 3.36 0.26 3.76; H7 4.28 -0.26 4.08; H8 3.42 0.31 2.66; C9 2.19 -0.59 4.13; C10 1.49 -1.48 3.25; H11 1.72 -1.61 2.19; C12 0.54 -2.26 3.98; H13 -0.12 -3.02 3.57; C14 0.59 -1.81 5.33; H15 -0.03 -2.18 6.15; C16 1.59 -0.77 5.42; H17 1.87 -0.24 6.34; C18 -1.90 0.23 3.10; H19 -2.08 -0.71 2.57; C20 -0.98 1.16 2.52; H21 0.39 0.53 1.29; C22 -0.93 2.62 2.92; H23 0.01 3.04 2.54; H24 -1.74 3.18 2.44; C25 -0.99 2.90 4.43; H26 -0.43 3.82 4.63; H27 -2.03 3.10 4.74; C28 -0.41 1.77 5.24; H29 0.47 2.02 5.84; C30 -1.22 0.69 5.73; H31 -0.89 0.22 6.66; C32 -2.70 0.52 5.46; H33 -2.98 -0.50 5.79; H34 -3.28 1.21 6.10; C35 -3.06 0.69 3.98; H36 -3.95 0.10 3.73; H37 -3.31 1.73 3.75; Ir(s) -0.82 1.00 0.25; O(l) -2.22 4.98 1.20; O(l) -3.62 2.62 1.24; O(l) 1.89 2.53 1.23"}}, "notes": ["Ir(EtCp)(cod)* is bound differently on the clean face (C to 1 Ir), so the two faces' values are of unlike states.", "In RPBE the reactant lies above the free molecule at this structure, so barriers and rates from that state mean little there."], "doubts": ["The barrier to getting through the layer from the gas has no estimate here, and may be what limits this step.", "Some of these results are doubtful; see the notes after them."], "notes_on_the_results": {"doubts": ["Ir(EtCp)(cod)* has no bond to the surface, but a Bader charge of +0.52 e in rev-vdW-DF2. The energy of such a transfer of charge depends on the cell's area, and these functionals tend to overstate it."]}, "run_times": ["a search for a fragment's layers with the learned potential PET-MAD (179 atoms): 2,130 s on 16 vCPUs (AMD EPYC).", "anneals by molecular dynamics, and relaxations with a learned potential, and not DFT (162 atoms): 146 s on one shared H100.", "relaxations with a learned potential, and not DFT (162 atoms): 1 s on one shared H100.", "rev-vdW-DF2 relaxation of a slab in our DFT code, 4 runs (162 atoms): 179 to 242 s each on 16 vCPUs (AMD EPYC).", "a run of our DFT code that needed more memory, 3 runs (162 to 199 atoms): 199 to 621 s each on 16 vCPUs (AMD EPYC, Intel Xeon).", "rev-vdW-DF2 single point on a slab in our DFT code, with a search for lower electronic states, 3 runs (162 to 199 atoms): 723 to 875 s each on 32 vCPUs (AMD EPYC, Intel Xeon).", "a search for a fragment's poses with the learned potential PET-MAD (187 atoms): 888 s on 16 vCPUs (AMD EPYC).", "a search for a step's saddles with the learned potential PET-MAD, 2 runs (187 to 199 atoms): 1,685 to 1,765 s each on 16 vCPUs (AMD EPYC).", "a search for a fragment's poses among spectators with the learned potential PET-MAD (199 atoms): 692 s on 16 vCPUs (AMD EPYC).", "rev-vdW-DF2 search for a saddle and its ends in our DFT code, with the learned potential PET-MAD choosing the steps (199 atoms): 4,702 s on 16 vCPUs (AMD EPYC).", "r²SCAN+rVV10 single point on a slab in our DFT code, with a search for lower electronic states, 2 runs (162 to 199 atoms): 968 to 1,200 s each on 16 vCPUs (AMD EPYC, Intel Xeon).", "optB88-vdW single point on a slab in our DFT code, with a search for lower electronic states, 2 runs (162 to 199 atoms): 267 to 340 s each on 16 vCPUs (AMD EPYC).", "RPBE single point on a slab in our DFT code, with a search for lower electronic states, 2 runs (162 to 199 atoms): 201 to 274 s each on 16 vCPUs (AMD EPYC).", "rev-vdW-DF2 single point on a slab in our DFT code, with a search for lower electronic states (162 atoms): 91 s on 16 vCPUs (AMD EPYC).", "rev-vdW-DF2 force constants of an adsorbate by finite differences in our DFT code, 7 runs (199 atoms): 2,164 to 7,499 s each on 16 vCPUs (AMD EPYC, Intel Xeon)."]}